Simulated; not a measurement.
{"film": "amorphous In–Ga–Zn oxide (In:Ga:Zn = 3:1:1)", "defect": "an oxygen vacancy", "method": "Plane-wave PAW DFT in VASP 6.6.1, with the potentials In_d, Ga_d_GW, Zn, O and H, at 450 eV, in a periodic amorphous cell of about 72 metal atoms, made self-consistent at the one k-point (¼, ¼, ¼). Each run begins with a rough one in PBEsol, which in a charged cell gives a BRMIX warning, as it starts from neutral atoms. Every run is a single point at a structure that r²SCAN relaxed in our DFT code, in a cell that a learned potential had quenched. A defect's structure is a minimum from a search about one site. It needn't be the lowest there, nor its charge the stable one. The cell has one defect for about 100 O, and a uniform background cancels any charge. Its O are matched to the perfect film's by the least movement, which also names any vacant site, and a distance from the defect is from the nearest of that site and its H. The O K edge is the absorption of X-rays by one O's 1s electron, in the dipole approximation, as the mean of three polarisations. The cell is made self-consistent, without spin, with a whole 1s electron or half of one taken from that O and from the cell, in the meta-GGA r²SCAN or LAK. With that density held, the empty levels are found at four special k-points. A line's energy is its level, plus the cost in total energy of the whole hole in the same functional, plus one constant for each method, which puts crystalline ZnO's highest peak at 537.6 eV, the median of seven published spectra, which span 1.1 eV. Lines are Gaussians, 1 eV wide at half height, and there are no vibrations or excitations of a second electron. Everything is for 528 to 548 eV. The edge is where the cross-section first reaches 0.25 Mb, the mean energy is weighted by it, and a peak is a maximum that stands out by 3% of the highest. An initial-state shift is the depth of r²SCAN's 1s level with no hole, less the mean in the perfect cell. For that, the levels of the half of the atoms that lie furthest from the defect are aligned with the perfect cell's. The O is the hydroxyl's, or at a vacancy the one within 4 Å whose level the vacancy changes most, up or down. It's compared with the O at the same site of the perfect film. A film's spectrum would be the mean over all its O. The initial-state shifts aren't corrected for the charged defect's periodic images or background. In, Ga and Zn count as bonded to O within 2.65, 2.35 and 2.5 Å, and to H within 2.45, 2.2 and 2.25, and H to O within 1.3.", "film's_making": "The film is modelled by 8 cubic, periodic and stoichiometric cells of 168 atoms, with no surface and no hydrogen of their own. A learned potential cooled each from a melt, at 10 K/ps from 1,900 to 700 K, at no pressure. r²SCAN relaxed the cells to zero pressure, though a cube keeps a shear stress of about 1 GPa, and aged them: it put a vacancy (neutral, and +2) or a proton at each O, or a hydride beside each metal atom, relaxed, undid that and relaxed again, and kept any form that was over 0.04 eV lower with no O–O or metal–metal bond. A wider search can still find lower ones. A sputtered or ALD film isn't made so, and its structure may differ.", "known_errors": "At three sites in r²SCAN with a whole hole, a 3×3×3 mesh in place of the four k-points changed the cross-section by 1% on average, and moved the edge and peaks by at most 0.1 eV, though a faint peak can come or go. No larger cell was tried, and no second code has repeated a spectrum.", "lab_check": "Six measured peaks of crystalline β-Ga₂O₃, In₂O₃ and Mg(OH)₂ were compared with our nearest ones. On the scale that we had fixed beforehand, from the highest peaks of ZnO and MgO, r²SCAN's with a whole hole were 1.0 eV off on average, or 30% of the peaks' spacing, which misses our bar of 15%. That matched different peaks of MgO, so after seeing the spectra we set the scale here on ZnO alone. On it the miss is 0.5 eV (15%) with a whole hole in either functional, which is no fresh test. Half a hole does as well on the oxides, but gives no separate first peak in the hydroxide. The heights weren't checked, and we found no measured spectrum of a film like these or of a defect.", "series": "O K edges: oxygen vacancies in amorphous In–Ga–Zn oxide (In:Ga:Zn = 3:1:1)", "cell": {"name": "cell 7, site 113", "atoms_with_no_defect": "In42 Ga14 Zn14 O98", "side_Å": 12.91, "film's_density_g/cm³": 6.27}, "charge": "+2", "metals_about_the_vacant_site_in_the_perfect_film": "In2Ga", "atoms_within_4_Å_of_the_defect_or_described_below,_by_their_numbers_in_this_cell,_xyz_in_Å": "the vacant site: 0.00 0.00 0.00; O 160: 0.40 1.21 -1.27; Ga 48: 1.13 -0.48 -1.31; In 36: -1.07 1.71 0.07; O 135: 1.00 -1.78 0.07; O 87: -0.41 1.02 2.03; In 2: 0.57 -0.99 2.21; O 121: -1.84 -1.94 -0.93; O 100: 2.33 0.39 2.03; O 117: 2.90 -0.08 -1.14; O 132: -1.00 -2.37 1.79; O 75: 0.58 -1.60 -2.75; In 6: 1.39 2.30 2.01; O 155: 0.20 3.38 0.46; O 109: -3.03 1.61 0.31; Ga 52: -1.36 -1.76 -2.72; Zn 61: -2.72 -1.64 1.50; In 38: -0.53 -3.51 0.00; In 9: 1.57 3.23 -1.35; In 3: 2.95 -2.43 0.70; O 159: 2.89 2.71 0.46; O 79: -2.88 -0.19 2.77", "about_this_form": ["The film doesn't go back once this defect is undone, so its changes include a lasting rearrangement."], "O": "atom 135", "is": "the most changed O within 4 Å", "neighbours_(and_how_many_O_each_metal_has)": "Ga at 1.90 Å (4 O), In at 2.15 Å (5 O), In at 2.32 Å (6 O), In at 2.32 Å (6 O)", "from_the_defect_Å": 2.04, "in_the_perfect_film": "In at 2.06 Å (5 O), In at 2.12 Å (6 O), In at 2.17 Å (7 O)", "moved_from_there_Å": 1.01, "initial-state_shift_in_r²SCAN_eV": 0.77, "of_which_the_change_from_the_perfect_film_eV": 0.95, "absorption_in_the_perfect_film": {"cross-section_in_Mb_at_every_0.5_eV_from_528_eV": {"r²SCAN, whole hole": "0.00 0.00 0.00 0.00 0.02 0.05 0.13 0.27 0.52 0.90 1.20 1.06 0.67 0.46 0.46 0.52 0.54 0.60 0.68 0.68 0.64 0.65 0.63 0.58 0.54 0.55 0.57 0.55 0.53 0.47 0.41 0.37 0.35 0.34 0.34 0.34 0.33 0.32 0.31 0.32 0.35", "r²SCAN, half a hole": "0.00 0.00 0.00 0.01 0.05 0.10 0.18 0.31 0.52 0.88 1.29 1.20 0.77 0.59 0.62 0.62 0.60 0.66 0.76 0.76 0.77 0.80 0.75 0.68 0.68 0.71 0.69 0.69 0.65 0.57 0.49 0.44 0.42 0.41 0.41 0.40 0.38 0.36 0.34 0.35 0.41", "LAK, whole hole": "0.00 0.00 0.00 0.00 0.02 0.06 0.14 0.28 0.53 0.88 1.15 1.03 0.66 0.47 0.46 0.50 0.51 0.57 0.66 0.66 0.62 0.61 0.59 0.55 0.51 0.53 0.55 0.53 0.52 0.47 0.42 0.38 0.35 0.33 0.33 0.33 0.33 0.32 0.30 0.31 0.34"}, "peaks_in_eV_(and_Mb)": {"r²SCAN, whole hole": "533.1 (1.21), 537.2 (0.70)", "r²SCAN, half a hole": "533.2 (1.34), 538.5 (0.80)", "LAK, whole hole": "533.1 (1.16), 537.2 (0.67), 540.9 (0.55)"}, "edge_eV": {"r²SCAN, whole hole": 531.44, "r²SCAN, half a hole": 531.31, "LAK, whole hole": 531.42}, "mean_energy_eV": {"r²SCAN, whole hole": 538.36, "r²SCAN, half a hole": 538.45, "LAK, whole hole": 538.35}}, "absorption_with_the_defect": {"cross-section_in_Mb_at_every_0.5_eV_from_528_eV": {"r²SCAN, whole hole": "0.00 0.00 0.00 0.00 0.00 0.00 0.02 0.10 0.28 0.52 0.81 1.12 1.28 1.11 0.82 0.60 0.58 0.63 0.65 0.63 0.65 0.76 0.78 0.68 0.59 0.53 0.48 0.43 0.37 0.32 0.30 0.31 0.35 0.35 0.34 0.33 0.31 0.31 0.33 0.33 0.34", "r²SCAN, half a hole": "0.00 0.00 0.00 0.00 0.00 0.02 0.07 0.18 0.32 0.48 0.71 1.05 1.31 1.24 0.94 0.74 0.75 0.82 0.80 0.75 0.81 0.90 0.90 0.84 0.77 0.72 0.65 0.55 0.46 0.40 0.38 0.41 0.41 0.40 0.39 0.37 0.36 0.37 0.36 0.36 0.38", "LAK, whole hole": "0.00 0.00 0.00 0.00 0.00 0.01 0.03 0.12 0.30 0.53 0.79 1.10 1.27 1.11 0.80 0.59 0.57 0.59 0.60 0.60 0.62 0.70 0.72 0.65 0.57 0.51 0.48 0.43 0.37 0.32 0.29 0.30 0.34 0.35 0.34 0.33 0.32 0.31 0.32 0.32 0.33"}, "peaks_in_eV_(and_Mb)": {"r²SCAN, whole hole": "534.0 (1.28), 538.8 (0.79), 544.2 (0.35)", "r²SCAN, half a hole": "534.1 (1.33), 536.6 (0.83), 538.8 (0.91)", "LAK, whole hole": "534.0 (1.27), 538.8 (0.73), 544.3 (0.35)"}, "edge_eV": {"r²SCAN, whole hole": 531.93, "r²SCAN, half a hole": 531.76, "LAK, whole hole": 531.88}, "mean_energy_eV": {"r²SCAN, whole hole": 538.3, "r²SCAN, half a hole": 538.48, "LAK, whole hole": 538.28}}, "change_from_the_perfect_film_eV": {"edge": {"r²SCAN, whole hole": 0.49, "r²SCAN, half a hole": 0.46, "LAK, whole hole": 0.46}, "mean energy": {"r²SCAN, whole hole": -0.06, "r²SCAN, half a hole": 0.03, "LAK, whole hole": -0.07}}, "run_times": ["r²SCAN ground state, with core levels and field gradients, in VASP, 2 runs (167 to 168 atoms): 599 to 625 s each on 16 vCPUs (Intel Xeon).", "r²SCAN single point with a core hole, and its absorption at that density, in VASP, 2 runs (167 to 168 atoms): 2,229 to 2,298 s each on 16 vCPUs (AMD EPYC, Intel Xeon).", "r²SCAN single point with half a core hole, and its absorption at that density, in VASP, 2 runs (167 to 168 atoms): 1,299 to 2,765 s each on 16 vCPUs (AMD EPYC, Intel Xeon).", "LAK single point with a core hole, and its absorption at that density, in VASP, 2 runs (167 to 168 atoms): 2,398 to 5,148 s each on 16 vCPUs (AMD EPYC).", "LAK ground state, with core levels and field gradients, in VASP, 2 runs (167 to 168 atoms): 542 to 808 s each on 16 vCPUs (AMD EPYC)."]}